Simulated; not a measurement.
{"formula": "CoAl2", "space_group": "Fd-3m", "property": "electric field gradients and quadrupole couplings", "method": {"name": "r²SCAN", "program": "dft", "known_error": "In our tests on 74 crystals, 83 quadrupole couplings of various elements lay typically 10% from the measured ones, and within 25% four times in five, though small ones can be far off."}, "notes": ["The gradients are for atoms at rest. Vzz is the tensor's principal value of largest size. A coupling is the size of eQVzz/h, for the isotope's tabulated quadrupole moment Q (Stone, IAEA, INDC(NDS)-0833, 2021). A site's number counts its element's sites in the structure's order.", "The remaining notes are on the crystal's structure and ground state.", "r²SCAN puts the magnetic metals Cr, Fe and Co too low in energy beside many of their compounds, so one that has been made can seem unstable, most of all where that element is among its competing phases."], "caution": "Some of these results are doubtful; see the notes after them.", "structure": {"origin_choice": 2, "cell": {"a": 10.777}, "sites": [["Co", "32e", 0.2185, 0.2185, 0.2185], ["Al", "16c", 0, 0, 0], ["Al", "48f", 0.4257, 0.125, 0.125]], "relaxed_in": "r²SCAN", "starting_structure": "a calculated one from the Alexandria database"}, "values": {"sites": {"Co": {"Vzz_1e21_V_per_m2": 1.14, "asymmetry": 0.0, "isotope": "59Co", "quadrupole_coupling_size_MHz": 11.6, "highest_NQR_line_MHz": 2.49}, "Al1": {"Vzz_1e21_V_per_m2": -2.88, "asymmetry": 0.0, "Vzz_axis": "along ⟨111⟩", "isotope": "27Al", "quadrupole_coupling_size_MHz": 10.2, "highest_NQR_line_MHz": 3.07}, "Al2": {"Vzz_1e21_V_per_m2": -3.08, "asymmetry": 0.42, "Vzz_axis": "along ⟨110⟩ (towards a neighbouring Co)", "isotope": "27Al", "quadrupole_coupling_size_MHz": 10.9, "highest_NQR_line_MHz": 3.17}}}, "ground_state": {"method": "r²SCAN", "program": "dft", "energy_above_hull_meV_per_atom": 45, "magnetic_order": "none"}, "notes_on_the_results": {"notes": ["By Löwdin's projections, Al1's p orbital along the axis of Vzz holds 0.92 electrons, and the two across it 0.71 each on average; Al2's p orbital along the axis of Vzz holds 0.82 electrons, and the two across it 0.70 each on average. These counts move charge from anions to cations, so they compare only between sites with like neighbours, and to about 0.03 electron. In our tests such counts followed large changes of a gradient, but not always those of about 10%.", "At Co, a coarser mesh of k-points may change the gradient by up to a quarter, or by 0.04 × 10²¹ V/m² where it is small."]}, "run_times": {"this_property": ["r²SCAN single point with electric field gradients (24 atoms, 9×9×9 k-mesh): 9 s on 16 vCPUs (AMD EPYC).", "r²SCAN single point with electric field gradients (24 atoms, 7×7×7 k-mesh): 15 s on 4 vCPUs (AMD EPYC).", "r²SCAN single point (24 atoms, 7×7×7 k-mesh): 26 s on 4 vCPUs (AMD EPYC).", "Together these used 5.1 vCPU-minutes."]}}